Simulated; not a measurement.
{"defect": "a dangling bond on Si, backed by two Si and one O", "passivant": "OH", "place": "0.5 Å into the Si from interface 1, the upper (001) face of Si under HfO₂", "stack": "HfO₂ on Si(001)", "series": ["one dangling bond's passivants (at H113, a dangling bond on Si, backed by two Si and one O) in a stack of HfO₂ on Si(001), by the passivant", "OH on the dangling bonds in a stack of HfO₂ on Si(001)"], "model": "The clean cell has 237 atoms and is 10.9 × 10.9 Å in the plane. It repeats 17 Å of Si and 14 Å of amorphous HfO₂, with no vacuum. The cell is a periodic stack of 17 Å of Si(001), at its own r²SCAN lattice in the plane, and 14 Å of amorphous HfO₂, of about 10.0 g/cm³. The channel's two faces have 24 Si–O and 4 Si–H bonds, and 2 Si–Si between their own atoms. The film has just enough oxygen to close every shell. The learned potentials NEP89 and PET-MAD melted the film and cooled it over about 160 ps, with restraints that kept the faces' chosen bonds, the layers and a small dipole, and kept it from crystallising. It was chosen from several such quenches for a clean gap and a weak field in the channel, in r²SCAN. r²SCAN made and undid 24 defects in it, to let it settle, and relaxed its atoms and its period. A real interface has many local structures, and this is only one model.", "method": "Plane-wave PAW DFT in our DFT code, with waves that fade out about a cutoff of 510 eV and end at 561, the one k-point (¼, ¼, ¼) and 0.01 eV of Gaussian smearing. The meta-GGA r²SCAN and the screened hybrid HSE06 each relaxed all the atoms, at a fixed lattice. The learned potential PET-MAD, which knows no charge, relaxed 10 starts of the bare defect and 50 with the passivant, and proposed their forms. Rough neutral single points, and then the relaxed states' orbitals, suggested which charges could be stable with the Fermi level between about -1.6 and 2.7 eV on HSE06's scale below. No charge past ±4 was tried, nor past ±2 in a cell that differs from the clean one only by an O atom or an added H. r²SCAN relaxed the likeliest forms, and any that were built by rule, with the charge +1, 0 or −1 when bare and 0 with the passivant. In each charge that the passivated one held, it also relaxed any new form among the lowest two that another learned potential found from those forms and 32 or more distortions. For the passivated defect that search had two rounds, whose starts and forms are counted together, repeats included. The second had more and other distortions, and handed up to twice as many forms to r²SCAN. HSE06 relaxed the lowest of them, and further starts. Each charge's lowest state was then solved again with a free spin and a search for lower electronic states. A charge counts only if it stays at the defect, and its periodic images are removed by this study's own solution of Komsa and Pasquarello's model for layered dielectrics. The single points are only of the charges that HSE06 holds. So small a cell can't show a shallow level. A layer's band edges are calculated apart, in the same functional on a k-mesh, and lined up by the potential at its inner atoms. They are the bulk material's, and lack a thin layer's confinement, though a monolayer's are those of the lone sheet. A crystal's have r²SCAN's shift from spin–orbit coupling, which nothing else has, and a glass's lie in the tails of its bands. No energy has vibrations or temperature.", "known_errors": "Against 10 measured activation energies of H₂'s reaction with dangling bonds and of the H's loss, with zero-point terms, HSE06 was 0.35 eV off on average (16% of their size). That missed our marks, but beat predicting no change between like cases. The others' mean misses were: HISS 0.36 eV (17%), r²SCAN 0.39 eV (18%). At the Si and Ge of a channel, its barriers counted from H₂ in the gas were on average 0.33 eV too low (21%), and its energies to free an H atom 0.48 eV too high (18%). Some of the measured barriers count from H₂ dissolved in the oxide, which could move that first error by 0.1 eV (6%) either way. Those are all in Si, SiGe, SiC or SiO₂, and no other material's, passivant's or step's energy was checked. r²SCAN's anharmonic X–H stretches were on average 2.6% from 12 measured ones, some of them on free surfaces. That failed our check, as it did no better between like cases than predicting no change. Against 10 measured levels of dangling bonds at Si and SiC under SiO₂, HSE06 was 0.58 eV off on average (28% of the gap). That failed our check, as it did no better between like cases than predicting no change. On Si its +1/0 levels were on average 0.31 eV too low (28%), and its 0/−1 levels 0.13 eV too high (12%). On SiC those of a C adatom over a second-layer C, which may not be the measured centre, were 2.01 eV too high (62%). Against 46 measured levels of main-group defects in bulk crystals, placed in the middle of such stacks' channels, HSE06 gave a value for 43, and was 0.13 eV off on average (7% of the gap). That missed our marks, but beat predicting no change between like cases. Against 24 measured levels of transition metals placed likewise, HSE06 was 0.18 eV off on average (13% of the gap). That passed our check. Against 9 measured levels in insulators, which are less surely assigned, HSE06 gave a value for 7, and was 0.54 eV off on average (8% of the insulator's calculated gap), mostly too low. That missed our marks, but beat predicting no change between like cases. Against 36 measured valence offsets at insulators, HSE06 was 0.73 eV off on average (36% of their size), mostly too low. That missed our marks, but beat predicting no change between like cases. HSE06's isotropic hyperfine couplings were a median of 22% from 9 measured ones. That missed our marks, but beat predicting no change between like cases. This stack's HSE06 barrier for holes from Si into amorphous HfO₂, as a mean over its interfaces, is 0.20 eV (8%) under the median of 6 laboratories' measurements, which span 0.6 eV. This stack's HSE06 barrier for electrons from the valence edge of Si into amorphous HfO₂, as a mean over its interfaces, is 0.07 eV (2%) under one laboratory's measurement. A 4×4 k-mesh moved r²SCAN's formation energies of seven defects by up to 0.03 eV (about 1%) in a stack on Si that is 12 Å wide, and a Si vacancy's by 0.18 eV (about 5%) in one of 11 Å. The search for forms had one round unless the method says two, and it can miss a lower one, above all in a glass. After one round, a harder search put some charge over 0.1 eV lower in r²SCAN in 18 of 70 random defects, by 0.55 eV on average (19% of those formation energies) and up to 1.3. After two, a third round did so in 8 of 50 others, by 0.47 eV on average (23% of those formation energies) and up to 1.0. A state with fewer than two unpaired electrons had our DFT code's light search for lower electronic states, and its standard one lowered none of 180 such states. In 139 defects, VASP's r²SCAN levels on the same structures differed by 0.02 eV on average (0.8% of the first layer's HSE06 gap). In 73 cases drawn at random, a wider search from another seed found a passivated form over 0.1 eV lower in r²SCAN for 21, by up to 3.44 eV (74% of its binding energy). In 69 cases, VASP's r²SCAN binding energy on the same structures differed by 0.03 eV on average (0.5%).", "notes": ["The stack was built round an H atom at this site, so a larger passivant may have less room than one that was there as the insulator grew.", "In each charge the search preferred forms in which the passivant stays as a cap on that atom. One with other bonds can be lower.", "With the passivant: No other charge was run, as no form had an orbital at the defect that could take one in that range. This cell can't show a shallow level.", "With the passivant: The defect may have further levels in its own layer's wider gap, since a charge whose orbital lies in the bands of Si can't be kept on it here.", "With the passivant: In charge 0 it lies 0.6 Å into the amorphous HfO₂ from interface 1, the upper (001) face of Si under HfO₂."], "conventions": "Edges, levels and orbitals count from each functional's own valence edge of Si, where that layer comes nearest to the bare defect. A built-in field makes that edge vary with depth, which moves any energy that changes the charge. A binding energy is what it takes to remove the passivant, and a reaction energy is negative where passivation gives energy off. An energy at an edge or at mid-gap has the Fermi level there in Si, and each defect in its lowest held charge. Atoms keep their numbers in the clean stack, added ones follow those, and z runs across the layers. Each near atom is at its periodic image nearest the defect, so a bond may cross the cell's edge. An IAO charge is an atom's charge in our DFT code's intrinsic atomic orbitals.", "band_edges_eV": {"HSE06": {"Si": {"valence": 0.0, "conduction": 1.13}, "amorphous HfO₂": {"valence": -2.18, "conduction": 3.38}}, "HISS": {"Si": {"valence": 0.0, "conduction": 1.41}, "amorphous HfO₂": {"valence": -2.5, "conduction": 3.86}}, "TASK": {"Si": {"valence": 0.0, "conduction": 1.0}, "amorphous HfO₂": {"valence": -1.91, "conduction": 3.41}}, "r²SCAN": {"Si": {"valence": 0.0, "conduction": 0.76}, "amorphous HfO₂": {"valence": -1.67, "conduction": 2.78}}, "G₀W₀ from HSE06, in the bulk crystal, on HSE06's scale, with no like correction to the defect's levels": {"known_error": "G₀W₀'s edges aren't shown to be better than the hybrids'. It has no vertex terms or vibrations, its gap of Si is 1.41 eV, or 26% over the 1.12 measured at room temperature, and a start from r²SCAN made seven crystals' gaps 6 to 15% narrower.", "Si": {"valence": -0.55, "conduction": 0.86}}}, "binding_energy_eV": {"against a free OH radical": {"with both in charge 0": {"HSE06": 5.17, "HISS": 5.3, "r²SCAN": 5.3}, "at the valence edge": {"HSE06": 4.88, "HISS": 4.88, "r²SCAN": 5.3}, "at mid-gap": {"HSE06": 5.17, "HISS": 5.3, "r²SCAN": 5.3}, "at the conduction edge": {"HSE06": 5.07, "HISS": 5.26, "r²SCAN": 5.3}}}, "reaction_energy_at_mid-gap_eV": {"exchanging atoms with O₂ molecules and H₂ molecules": {"HSE06": -4.78, "HISS": -5.07, "r²SCAN": -4.85}, "from H₂O, giving off 1/2 H₂": {"HSE06": -2.17, "HISS": -2.31, "r²SCAN": -2.36}}, "effect on the gap of Si": {"bare, it has a deep level in the gap; with the passivant, it is neutral across the gap": ["HSE06", "HISS"], "bare, it is neutral across the gap; with the passivant, it is neutral across the gap": ["r²SCAN"]}, "lowest_held_charges_as_the_Fermi_level_rises_through_that_gap": {"bare": {"HSE06": ["+1", "0", "−1"], "HISS": ["+1", "0", "−1"], "TASK": ["0", "−1"], "r²SCAN": ["0"]}, "passivated": {"HSE06": ["0"], "HISS": ["0"], "r²SCAN": ["0"]}}, "charge_transition_levels_eV": {"bare": {"+1/0": {"HSE06": 0.29, "HISS": 0.42, "TASK": -0.03, "r²SCAN": 0.0}, "0/−1": {"HSE06": 1.03, "HISS": 1.36, "TASK": 0.91, "r²SCAN": 0.78}}, "passivated": "No deep level was found."}, "agreement_of_the_functionals": {"spread_of_the_binding_energy_at_mid-gap": "0.13 eV, or 3% of HSE06's binding energy", "all_give_the_reaction_with_the_elements_one_sign": true, "all_give_one_effect_on_the_gap": false}, "bare_at_mid-gap_in_HSE06": [{"charge": "0", "net_spin_moment_mu_B": 1, "atoms": [{"atom": "Si102", "bonds_angstrom": {"O107": 1.667, "Si94": 2.357, "Si93": 2.361}, "bond_angles_degrees": [107.6, 109.0, 112.9], "iao_charge": 0.51, "iao_charge_in_the_clean_stack": 0.67}], "largest_move_of_a_host_atom_angstrom": {"within 5 Å": 0.02, "beyond": 0.01}, "hirshfeld_spins": {"Si102": 0.56}, "hyperfine_couplings_MHz": [{"atom": "Si102", "isotope": "Si-29", "isotropic": -468.7, "principal_values": [-597.8, -406.0, -402.2]}, {"atom": "Si93", "isotope": "Si-29", "isotropic": -34.2, "principal_values": [-49.1, -27.6, -26.0]}, {"atom": "O107", "isotope": "O-17", "isotropic": -32.9, "principal_values": [-46.6, -26.4, -25.7]}, {"atom": "Si94", "isotope": "Si-29", "isotropic": -24.9, "principal_values": [-36.7, -20.0, -18.1]}], "localised_orbitals": [{"eV": -0.14, "spin": "up", "filling": 1.0, "share_on_the_near_atoms": 0.47, "largest_shares": {"Si102": 0.21, "Si93": 0.06, "Si85": 0.04, "Si74": 0.04}}, {"eV": 1.49, "spin": "down", "filling": 0.0, "share_on_the_near_atoms": 0.46, "largest_shares": {"Si102": 0.21, "Si94": 0.04, "Si93": 0.04, "Si85": 0.03}}], "included_correction_for_periodic_images_eV": 0.0}], "passivated_in_HSE06": [{"charge": "0", "net_spin_moment_mu_B": 0, "atoms": [{"atom": "O238", "bonds_angstrom": {"H239": 0.972, "Si102": 1.639}, "bond_angles_degrees": [111.8], "iao_charge": -0.83}, {"atom": "H239", "bonds_angstrom": {"O238": 0.972}, "iao_charge": 0.39}, {"atom": "Si102", "bonds_angstrom": {"O238": 1.639, "O107": 1.662, "Si93": 2.334, "Si94": 2.365}, "bond_angles_degrees": [104.7, 106.9, 107.3, 109.5, 114.0, 114.6], "iao_charge": 1.06, "iao_charge_in_the_clean_stack": 0.67}], "new_bonds_angstrom": {"Si102–O238": 1.64, "O238–H239": 0.97}, "largest_move_of_a_host_atom_angstrom": {"within 5 Å": 0.1, "beyond": 0.05}, "included_correction_for_periodic_images_eV": 0.0, "near_atoms_angstrom": {"O238": [0.2, 0.45, 0.18], "H239": [0.24, -0.15, 0.95], "Si102": [-0.44, -0.29, -1.13], "O107": [-1.44, -1.5, -0.58], "O139": [0.05, -1.72, 2.04], "O177": [-2.07, 0.34, 2.26], "Si94": [1.16, -1.32, -2.53], "Si93": [-1.52, 1.41, -2.3], "O199": [0.47, 1.11, 2.91], "O227": [2.52, 0.16, 1.99], "O108": [2.52, -2.24, 0.2], "Hf146": [2.06, 2.17, 2.12], "Hf163": [-1.21, 2.27, 2.63], "Hf236": [1.17, -3.32, 1.49], "Si101": [-2.52, -2.65, -1.11], "Hf185": [1.18, -0.66, 3.62], "Hf166": [-1.79, -1.78, 2.98], "O110": [2.84, 2.78, 0.4], "O195": [0.53, 3.47, 2.04], "O219": [-0.73, -0.75, 4.4], "Si85": [-2.83, 0.05, -3.74]}}], "hydrogen's_vibrations_in_r²SCAN": {"charge": "0", "stretches_with_only_that_bond's_atoms_moving_per_cm": [{"bond": "O238–H239", "length_angstrom": 0.975, "with_H": {"harmonic": 3542, "anharmonic_fundamental": 3303}, "with_D": {"harmonic": 2579, "anharmonic_fundamental": 2453}}]}, "run_times": ["r²SCAN relaxation in our DFT code, 14 runs (236 to 238 atoms): 110 to 614 s each on 16 vCPUs (AMD EPYC, AMD EPYC 9755, Intel Xeon 6975P-C, Intel Xeon Platinum 8488C).", "search of the defect's forms with the learned potential PET-MAD, 3 runs (236 to 238 atoms): 177 to 661 s each on 16 vCPUs (AMD EPYC).", "r²SCAN single point with a search for lower states in our DFT code, 5 runs (236 to 238 atoms): 206 to 515 s each on 16 vCPUs (AMD EPYC).", "r²SCAN rough single points on the proposed forms in our DFT code, 4 runs (236 to 238 atoms): 78 to 301 s each on 16 vCPUs (AMD EPYC, Intel Xeon).", "HSE06 relaxation in our DFT code, 2 runs (237 to 238 atoms): 712 to 1,530 s each on 16 vCPUs (AMD EPYC, AMD EPYC 9755).", "HSE06 single point with a search for lower states in our DFT code, 4 runs (236 to 237 atoms): 973 to 1,261 s each on 32 vCPUs (AMD EPYC).", "HSE06 relaxation in our DFT code, 3 runs (236 atoms): 26 to 41 s each on one H200.", "HISS single point with a search for lower states in our DFT code, 2 runs (236 atoms): 80 to 81 s each on one H100.", "HISS single point with a search for lower states in our DFT code, 2 runs (237 to 238 atoms): 1,365 to 3,600 s each on 32 vCPUs (AMD EPYC, Intel Xeon).", "HISS single point with a search for lower states in our DFT code (236 atoms): 82 s on one H200.", "TASK single point with a search for lower states in our DFT code, 4 runs (236 to 237 atoms): 240 to 639 s each on 16 vCPUs (AMD EPYC).", "relaxations with a learned potential, and not DFT, 2 runs (238 atoms): 8 to 15 s each on one shared H100.", "HSE06 single point with a search for lower states in our DFT code (238 atoms): 61 s on one H100.", "r²SCAN displacements of hydrogen in our DFT code (238 atoms): 450 s on 16 vCPUs (Intel Xeon)."]}